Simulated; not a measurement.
{"formula": "La2GaGe", "space_group": "P2_1/m", "property": "orbital make-up of the electronic states", "method": {"name": "r²SCAN, with Löwdin's projections of the states", "program": "our DFT code", "known_error": "In our tests on 61 crystals, our DFT code and VASP agreed within 0.05 eV on a centre and 1 point on a share nine times in ten, but another choice of orbitals often changes a share by 10 to 60% of itself, and typically moves a centre by 0.1 eV, or by 0.3 for an early metal's d and 0.7 for a metal's p."}, "notes": ["Our DFT code projects the states on free atoms' orbitals, made orthogonal by Löwdin's method, and our own script averages over energy, so counts and shares are approximate.", "A shell's centre is the mean energy of the middle 80% of its filled states, over all its element's atoms, and its marks are the means around their 10% and 90% points. Its count includes its share of the bonds, so a formally empty shell has one too.", "Energies are from the Fermi level, and states are counted down to −12 eV, or −17 for La 5d, Ga 4s, Ga 4p, Ge 4s and Ge 4p. A shell may have gaps between its marks, so its centre is a mean and needn't be a level. Weight in a distant band can pull a mark far out, and the centre too.", "Densities of states are of both spins, and are converged to about 5%, except beside narrow peaks and in dips. Those at the Fermi level are averaged over about 0.1 eV, so beside a steep edge they take in its tail.", "The rest of the states lies in shells that aren't named, such as most elements' outer s, or in no orbital, as between the atoms. Most metals' empty p shells aren't projected on, so their neighbours' counts and shares take in part of that weight.", "The d shell of La is wide enough to take in part of the neighbours' states, so its weight in the filled states and at the Fermi level can be too high.", "The f shell of La is empty in the free atom, so its count is mixed in from other states, and its weight in the filled states and at the Fermi level depends much on the projection.", "The remaining notes are on the crystal's structure and ground state.", "r²SCAN can give a metal moments that are too large, or that the real one lacks, and can choose the wrong order."], "caution": "The crystal's structure or ground state is in some doubt; see the notes after the results.", "structure": {"cell": {"a": 6.195, "b": 4.187, "c": 8.954, "beta": 108.24}, "sites": [["La", "2e", 0.211, 0.25, 0.4281], ["La", "2e", 0.7118, 0.25, 0.9302], ["Ga", "2e", 0.6465, 0.25, 0.2843], ["Ge", "2e", 0.1435, 0.25, 0.7854]], "relaxed_in": "r²SCAN", "starting_structure": "a calculated one from the Alexandria database"}, "values": {"filled_shells": {"La 5d": {"electrons_per_atom": 2.1, "centre_eV": -1.62, "lower_mark_eV": -6.0, "upper_mark_eV": -0.3}, "La 4f": {"electrons_per_atom": 0.1, "centre_eV": -1.28, "lower_mark_eV": -4.2, "upper_mark_eV": -0.3}, "Ga 4s": {"electrons_per_atom": 1.1, "centre_eV": -5.92, "lower_mark_eV": -8.9, "upper_mark_eV": -3.2}, "Ga 4p": {"electrons_per_atom": 2.1, "centre_eV": -1.75, "lower_mark_eV": -6.1, "upper_mark_eV": -0.5}, "Ge 4s": {"electrons_per_atom": 1.3, "centre_eV": -8.21, "lower_mark_eV": -9.2, "upper_mark_eV": -4.9}, "Ge 4p": {"electrons_per_atom": 2.9, "centre_eV": -2.09, "lower_mark_eV": -4.9, "upper_mark_eV": -0.9}}, "states_at_the_fermi_level_per_eV_per_atom": 0.35, "mean_states_per_eV_per_atom_in_ranges_from_the_fermi_level": {"−1.5 to 0 eV": 0.79, "−0.3 to 0 eV": 0.51, "0 to 0.3 eV": 0.48, "0 to 1.5 eV": 0.71}, "shares_at_the_fermi_level_percent": {"La 5d": 73, "Ga 4p": 8, "Ge 4p": 7, "La 4f": 7, "the rest": 5}, "states_at_the_fermi_level_per_eV_per_atom_of_its_element": {"La 5d": 0.5, "La 4f": 0.046, "Ga 4s": 0.006, "Ga 4p": 0.11, "Ge 4s": 0.005, "Ge 4p": 0.092}}, "ground_state": {"method": "r²SCAN", "program": "our DFT code", "energy_above_hull_meV_per_atom": 25, "magnetic_order": "antiferromagnetic", "kind_of_order_is_decided_in_this_method": false}, "notes_on_the_results": {"notes": ["Within 1.5 eV of the Fermi level the density of states, per eV and atom and averaged over about 0.1 eV, is highest (1.15) at −0.70 eV. It stays above half of that from −2.58 to −0.23 eV, which reaches beyond those 1.5 eV. Within 1.5 eV of the Fermi level it is lowest (0.34) at +0.05 eV.", "The remaining notes are on the crystal's structure and ground state.", "The magnetic order is undecided, since the lowest states are too close to rank with confidence."]}, "run_times": {"this_property": ["Our DFT code, r²SCAN single point with density of states (16 atoms, 162 k-points, 704-point k-mesh for the density of states, spin-polarised): 5.9 min on 16 vCPUs (Intel Xeon)."]}}